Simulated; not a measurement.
{"formula": "Mg2CuSi2", "space_group": "C2/m", "property": "orbital make-up of the electronic states", "method": {"name": "r²SCAN, with Löwdin's projections of the states", "program": "our DFT code", "known_error": "In our tests on 61 crystals, our DFT code and VASP agreed within 0.05 eV on a centre and 1 point on a share nine times in ten, but another choice of orbitals often changes a share by 10 to 60% of itself, and typically moves a centre by 0.1 eV, or by 0.3 for an early metal's d and 0.7 for a metal's p."}, "notes": ["Our DFT code projects the states on free atoms' orbitals, made orthogonal by Löwdin's method, and our own script averages over energy, so counts and shares are approximate.", "A shell's centre is the mean energy of the middle 80% of its filled states, over all its element's atoms, and its marks are the means around their 10% and 90% points. Its count includes its share of the bonds, so a formally empty shell has one too.", "Energies are from the Fermi level, and states are counted down to −12 eV, or −17 for Si 3p. A shell may have gaps between its marks, so its centre is a mean and needn't be a level. Weight in a distant band can pull a mark far out, and the centre too.", "Densities of states are of both spins, and are converged to about 5%, except beside narrow peaks and in dips. Those at the Fermi level are averaged over about 0.1 eV, so beside a steep edge they take in its tail.", "The rest of the states lies in shells that aren't named, such as most elements' outer s, or in no orbital, as between the atoms. Most metals' empty p shells aren't projected on, so their neighbours' counts and shares take in part of that weight."], "values": {"filled_shells": {"Cu 3d": {"electrons_per_atom": 9.7, "centre_eV": -4.07, "lower_mark_eV": -5.0, "upper_mark_eV": -2.9}, "Si 3p": {"electrons_per_atom": 3.8, "centre_eV": -3.5, "lower_mark_eV": -7.0, "upper_mark_eV": -0.8}}, "states_at_the_fermi_level_per_eV_per_atom": 0.23, "mean_states_per_eV_per_atom_in_ranges_from_the_fermi_level": {"−1.5 to 0 eV": 0.3, "−0.3 to 0 eV": 0.26, "0 to 0.3 eV": 0.19, "0 to 1.5 eV": 0.26}, "shares_at_the_fermi_level_percent": {"Si 3p": 66, "Cu 3d": 8, "the rest": 26}, "states_at_the_fermi_level_per_eV_per_atom_of_its_element": {"Cu 3d": 0.095, "Si 3p": 0.38}}, "structure": {"cell": {"a": 9.645, "b": 4.043, "c": 9.57, "beta": 117.76}, "sites": [["Mg", "4i", 0.0051, 0, 0.3257], ["Mg", "4i", 0.1912, 0, 0.1078], ["Cu", "4i", 0.2754, 0, 0.6465], ["Si", "4i", 0.3631, 0, 0.4371], ["Si", "4i", 0.482, 0, 0.115]], "relaxed_in": "r²SCAN", "starting_structure": "a calculated one from the Alexandria database"}, "ground_state": {"method": "r²SCAN", "program": "our DFT code", "energy_above_hull_meV_per_atom": 57, "magnetic_order": "none"}, "notes_on_the_results": {"notes": ["Within 1.5 eV of the Fermi level the density of states, per eV and atom and averaged over about 0.1 eV, is highest (0.38) at the upper end of that range. Within 1.5 eV of the Fermi level it is lowest (0.17) at +0.30 eV."]}, "run_times": {"this_property": ["Our DFT code, r²SCAN single point with density of states (10 atoms, 10×10×10 k-mesh, 18×18×18 k-mesh for the density of states): 91 s on 16 vCPUs (AMD EPYC)."]}}